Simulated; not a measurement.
{"formula": "Ba2LaSbO6", "space_group": "R-3", "property": "orbital make-up of the electronic states", "method": {"name": "r²SCAN, with Löwdin's projections of the states", "program": "our DFT code", "known_error": "In our tests on 61 crystals, our DFT code and VASP agreed within 0.05 eV on a centre and 1 point on a share nine times in ten, but another choice of orbitals often changes a share by 10 to 60% of itself, and typically moves a centre by 0.1 eV, or by 0.3 for an early metal's d and 0.7 for a metal's p."}, "notes": ["Our DFT code projects the states on free atoms' orbitals, made orthogonal by Löwdin's method, and our own script averages over energy, so counts and shares are approximate.", "A shell's centre is the mean energy of the middle 80% of its filled states, over all its element's atoms, and its marks are the means around their 10% and 90% points. Its count includes its share of the bonds, so a formally empty shell has one too.", "What a shell has below the lowest energy that is counted, as in the 2s bands of N, O and F, is left out, so its count can be short.", "Energies are from the valence-band top, and states are counted down to −12 eV, or −17 for Ba 5p and Sb 5s. A shell may have gaps between its marks, so its centre is a mean and needn't be a level. Weight in a distant band can pull a mark far out, and the centre too.", "The shares of the highest filled and the lowest empty state are means over any states that are degenerate with them. Those within 0.3 eV can differ, since a flatter band nearby can outweigh that state.", "The rest of the states lies in shells that aren't named, such as most elements' outer s, or in no orbital, as between the atoms. Most metals' empty p shells aren't projected on, so their neighbours' counts and shares take in part of that weight.", "The empty d shell of Ba is projected on for the shares, and not for the counts.", "The d shells of Ba and La are wide enough to take in part of the neighbours' states, so their weight in the filled states can be too high.", "The f shell of La is empty in the free atom, so its count is mixed in from other states, and its weight in the filled states depends much on the projection.", "r²SCAN puts the empty f levels of La too low, so their share of the lowest empty states can be too high.", "These states are calculated without spin–orbit coupling, which would split Ba 5p and Sb 5p.", "The remaining notes are on the crystal's structure and ground state.", "The gap in r²SCAN is typically 20 to 30% too narrow, by our tests."], "structure": {"cell": {"a": 6.14, "c": 14.85}, "sites": [["Ba", "6c", 0, 0, 0.2519], ["La", "3a", 0, 0, 0], ["Sb", "3b", 0, 0, 0.5], ["O", "18f", 0.031, 0.4664, 0.2441]], "relaxed_in": "r²SCAN", "starting_structure": "a calculated one from the Materials Project"}, "values": {"filled_shells": {"Ba 5p": {"electrons_per_atom": 5.9, "centre_eV": -10.71, "lower_mark_eV": -10.9, "upper_mark_eV": -10.4}, "La 5d": {"electrons_per_atom": 1.4, "centre_eV": -2.19, "lower_mark_eV": -6.7, "upper_mark_eV": -0.9}, "La 4f": {"electrons_per_atom": 0.3, "centre_eV": -1.17, "lower_mark_eV": -3.7, "upper_mark_eV": -0.4}, "Sb 5s": {"electrons_per_atom": 0.7, "centre_eV": -6.76, "lower_mark_eV": -9.4, "upper_mark_eV": -6.5}, "Sb 5p": {"electrons_per_atom": 1.1, "centre_eV": -3.62, "lower_mark_eV": -4.0, "upper_mark_eV": -3.0}, "O 2p": {"electrons_per_atom": 5.1, "centre_eV": -1.41, "lower_mark_eV": -3.9, "upper_mark_eV": -0.3}}, "shares_within_0.3_eV_of_the_valence_band_top_percent": {"O 2p": 93, "Ba 5d": 2, "La 4f": 1, "the rest": 3}, "shares_within_0.3_eV_of_the_conduction_band_bottom_percent": {"Sb 5s": 31, "O 2p": 23, "La 5d": 19, "La 4f": 6, "Ba 5d": 4, "the rest": 18}, "shares_of_the_highest_filled_state_percent": {"O 2p": 96, "Ba 5d": 3, "the rest": 1}, "shares_of_the_lowest_empty_state_percent": {"Sb 5s": 36, "La 5d": 26, "O 2p": 22, "Ba 5d": 4, "the rest": 12}}, "ground_state": {"method": "r²SCAN", "program": "our DFT code", "energy_above_hull_meV_per_atom": 0, "magnetic_order": "none"}, "notes_on_the_results": {"notes": ["The highest energy at which Ba 5p holds most of the states is −10.56 eV, and the next band begins 3.35 eV above that."]}, "run_times": {"this_property": ["Our DFT code, r²SCAN single point with density of states, 2 runs (10 atoms, 5×5×5 k-mesh, 11×11×11 k-mesh for the density of states): 14 to 18 s each on 16 vCPUs (Intel Xeon).", "Of these, the runs added for the analysis of the shells used 4.8 vCPU-minutes.", "Of these, the runs added for the analysis of the band edges used 3.7 vCPU-minutes."]}}